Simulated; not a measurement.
{"formula": "BiCuP2Se6", "space_group": "P-31c", "property": "electric field gradients and quadrupole couplings", "method": {"name": "r²SCAN+rVV10", "program": "dft", "known_error": "In our tests on 74 crystals, 83 quadrupole couplings of various elements lay typically 10% from the measured ones, and within 25% four times in five, though small ones can be far off."}, "notes": ["The gradients are for atoms at rest. Vzz is the tensor's principal value of largest size. A coupling is the size of eQVzz/h, for the isotope's tabulated quadrupole moment Q (Stone, IAEA, INDC(NDS)-0833, 2021, and for Bi arXiv:2503.19488). The gradients are calculated with harder PAW data than usual, which can change the gradients at elements other than Bi by about a tenth.", "Spin–orbit coupling is left out, which can move the gradients at and beside Bi. In our tests it moved some heavy elements' by next to nothing, and Bi's in Bi₂Se₃ by over half.", "The remaining notes are on the crystal's structure and ground state.", "The ground state's band edges weren't searched for again with spin–orbit coupling, so its gap with that may be too wide. The ground state's two gaps alone don't show whether spin–orbit coupling has inverted the bands.", "r²SCAN+rVV10 puts Cu's and Ag's filled d levels too high, so such a compound's gap is typically 0.6 to 1.1 eV too narrow, and can close.", "With spin–orbit coupling a gap in r²SCAN+rVV10 is usually too narrow, unless the bands are inverted, so it needn't be nearer the real one than the gap without."], "caution": "The crystal's structure or ground state is in some doubt; see the notes after the results.", "structure": {"cell": {"a": 6.539, "c": 13.308}, "sites": [["Bi", "2c", "1/3", "2/3", 0.25], ["Cu", "2a", 0, 0, 0.25], ["P", "4f", "1/3", "2/3", 0.6649], ["Se", "12i", 0.0299, 0.3261, 0.6203]], "relaxed_in": "r²SCAN+rVV10", "starting_structure": "a calculated one from the Materials Project"}, "values": {"sites": {"Bi": {"Vzz_1e21_V_per_m2": 1.41, "asymmetry": 0.0, "Vzz_axis": "along c", "isotope": "209Bi", "quadrupole_coupling_size_MHz": 14.4, "highest_NQR_line_MHz": 2.4}, "Cu": {"Vzz_1e21_V_per_m2": -0.83, "asymmetry": 0.0, "isotope": "63Cu", "quadrupole_coupling_size_MHz": 4.39, "highest_NQR_line_MHz": 2.19}, "P": {"Vzz_1e21_V_per_m2": -0.63, "asymmetry": 0.0}, "Se": {"Vzz_1e21_V_per_m2": 41.9, "asymmetry": 0.41}}}, "ground_state": {"method": "r²SCAN+rVV10", "program": "dft", "energy_above_hull_meV_per_atom": 18, "magnetic_order": "none"}, "notes_on_the_results": {"notes": ["By Löwdin's projections, Bi's p orbital along the axis of Vzz holds 0.76 electrons, and the two across it 0.78 each on average. These counts move charge from anions to cations, so they compare only between sites with like neighbours, and to about 0.03 electron. In our tests an imbalance of under 0.2 electron followed the gradient poorly.", "The remaining notes are on the crystal's structure and ground state.", "Another structure of this formula, a measured one (COD 4327329) in space group R-3, lies 12 meV per atom below the crystal."]}, "run_times": {"this_property": ["r²SCAN+rVV10 single point with electric field gradients (20 atoms, 108 k-points, 800 eV cutoff): 46 s on 16 vCPUs (AMD EPYC).", "r²SCAN+rVV10 single point (20 atoms, 108 k-points): 21 s on 16 vCPUs (AMD EPYC).", "Together these used 18 vCPU-minutes."]}}